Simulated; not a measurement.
{"formula": "La2Pd2Ga3", "space_group": "C2/m", "property": "electric field gradients and quadrupole couplings", "method": {"name": "r²SCAN", "program": "our DFT code", "known_error": "In our tests on 74 crystals, 83 quadrupole couplings of various elements lay typically 10% from the measured ones, and within 25% four times in five, though small ones can be far off."}, "notes": ["The gradients are for atoms at rest. Vzz is the tensor's principal value of largest size. A coupling is the size of eQVzz/h, for the isotope's tabulated quadrupole moment Q (Stone, IAEA, INDC(NDS)-0833, 2021). A site's number counts its element's sites in the structure's order.", "The gradient at Pd is what is left of large parts that cancel. In our repeats of gradients over 0.3 × 10²¹ V/m² that passed our other checks, our DFT code's and VASP's sizes differed by over a quarter at 3 of 36 sites of Pd and 12 of 55 of Pt."], "caution": "Some of these results are doubtful; see the notes after them.", "structure": {"cell": {"a": 10.51, "b": 4.466, "c": 6.875, "beta": 115.49}, "sites": [["La", "4i", 0.352, 0, 0.2272], ["Pd", "4i", 0.3649, 0, 0.7744], ["Ga", "2a", 0, 0, 0], ["Ga", "4i", 0.1192, 0, 0.431]], "relaxed_in": "r²SCAN", "starting_structure": "a calculated one from the Alexandria database"}, "values": {"sites": {"La": {"Vzz_1e21_V_per_m2": 12.4, "asymmetry": 0.7, "isotope": "139La", "quadrupole_coupling_size_MHz": 61.6, "highest_NQR_line_MHz": 12.5}, "Pd": {"Vzz_1e21_V_per_m2": 8.28, "asymmetry": 0.76, "isotope": "105Pd", "quadrupole_coupling_size_MHz": 132, "highest_NQR_line_MHz": 36.4}, "Ga1": {"Vzz_1e21_V_per_m2": 4.18, "asymmetry": 0.04, "Vzz_axis": "towards a neighbouring Ga", "isotope": "69Ga", "quadrupole_coupling_size_MHz": 17.3, "highest_NQR_line_MHz": 8.64}, "Ga2": {"Vzz_1e21_V_per_m2": 5.04, "asymmetry": 0.21, "Vzz_axis": "along a", "isotope": "69Ga", "quadrupole_coupling_size_MHz": 20.8, "highest_NQR_line_MHz": 10.5}}}, "ground_state": {"method": "r²SCAN", "program": "our DFT code", "energy_above_hull_meV_per_atom": 83, "magnetic_order": "none"}, "notes_on_the_results": {"notes": ["By Löwdin's projections, Ga1's p orbital along the axis of Vzz holds 0.70 electrons, and the two across it 0.85 each on average; Ga2's p orbital along the axis of Vzz holds 0.64 electrons, and the two across it 0.75 each on average. These counts move charge from anions to cations, so they compare only between sites with like neighbours, and to about 0.03 electron. In our tests an imbalance of under 0.2 electron followed the gradient poorly.", "At La and Pd, a coarser mesh of k-points may change the gradient by up to a quarter, or by 0.04 × 10²¹ V/m² where it is small."]}, "run_times": {"this_property": ["Our DFT code, r²SCAN single point with electric field gradients, 2 runs (7 atoms): 21 s (1,470 k-points) and 28 s (2,800 k-points) on 16 vCPUs (AMD EPYC).", "Our DFT code, r²SCAN single point (7 atoms, 672 k-points): 16 s on 16 vCPUs (AMD EPYC).", "Together these used 17 vCPU-minutes."]}}